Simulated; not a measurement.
{"formula": "Ba(OH)I", "space_group": "Pnma", "property": "dielectric response", "method": {"name": "r²SCAN perturbation theory for the field, and r²SCAN+rVV10 finite displacements for the vibrations, at 0 K", "program": "dft"}, "notes": ["Harmonic stretches of bonds to H lie several per cent above the real ones.", "Any group that turns in the real crystal, and would add to the static permittivity, is held here in one orientation.", "The indices and the reflectance, at normal incidence, hold well below the gap and above the vibrations, and the polarisability is by Clausius and Mossotti's relation. A single permittivity is a mean over directions, and the single index and the reflectance follow from the mean electronic permittivity. The principal indices are listed lowest first, and the birefringence is their spread.", "Tensors have x along a and y in the plane of a and b, and a Born tensor is that of the atom at its site's listed position, with a row for each direction of the field.", "The listed frequencies are harmonic, at Γ and transverse, with each degenerate set given once. Stability away from Γ wasn't calculated.", "The values leave out spin–orbit coupling.", "The remaining notes are on the crystal's structure and ground state.", "The gap in r²SCAN+rVV10 is typically 20 to 30% too narrow, by our tests.", "With spin–orbit coupling a gap in r²SCAN+rVV10 is usually too narrow, so it needn't be nearer the real one than the gap without."], "structure": {"cell": {"a": 7.981, "b": 4.481, "c": 11.002}, "sites": [["Ba", "4c", 0.1884, 0.25, 0.0813], ["O", "4c", 0.3676, 0.25, 0.4646], ["H", "4c", 0.285, 0.25, 0.4005], ["I", "4c", 0.4695, 0.25, 0.8195]], "relaxed_in": "r²SCAN+rVV10", "starting_structure": "a calculated one from the Materials Project"}, "values": {"static_permittivity": 8.14, "electronic_permittivity": 3.42, "ionic_permittivity": 4.72, "refractive_index": 1.85, "principal_refractive_indices": [1.822, 1.853, 1.875], "birefringence": 0.053, "reflectance_below_the_gap": 0.089, "electronic_polarisability_Å3_per_formula_unit": 10.5, "static_permittivity_tensor": [[7.25, 0, 0], [0, 9.94, 0], [0, 0, 7.24]], "electronic_permittivity_tensor": [[3.43, 0, 0], [0, 3.52, 0], [0, 0, 3.32]], "born_charges_e": [{"site": "Ba", "mean": 2.65, "tensor": [[2.65, 0, 0.04], [0, 2.87, 0], [0.04, 0, 2.42]]}, {"site": "O", "mean": -1.77, "tensor": [[-1.77, 0, 0.3], [0, -2.1, 0], [0.33, 0, -1.44]]}, {"site": "H", "mean": 0.35, "tensor": [[0.34, 0, -0.04], [0, 0.51, 0], [-0.07, 0, 0.21]]}, {"site": "I", "mean": -1.23, "tensor": [[-1.22, 0, -0.1], [0, -1.29, 0], [-0.1, 0, -1.19]]}], "infrared_active_frequencies_cm-1": [37, 62, 65, 66, 82, 82, 86, 238, 250, 257, 284, 296, 490, 493, 502, 3761, 3761], "permittivity_that_each_adds": [0.21, 0.21, 0.01, 1.36, 0.73, 0.65, 0.0, 0.23, 0.13, 0.54, 0.1, 0.17, 0.1, 0.24, 0.04, 0.0, 0.0], "other_optical_frequencies_cm-1": [36, 42, 46, 49, 52, 57, 62, 72, 80, 83, 85, 88, 117, 121, 225, 226, 257, 266, 267, 269, 269, 494, 499, 500, 505, 530, 3760, 3761], "highest_polar_longitudinal_frequency_cm-1": 3762}, "ground_state": {"method": "r²SCAN+rVV10", "program": "dft", "energy_above_hull_meV_per_atom": 0, "magnetic_order": "none"}, "notes_on_the_results": {"notes": ["Of the 4.72 that the ions add to the mean permittivity, 1.36 comes from the vibration at 66 cm⁻¹ (kinetic energy 55% I and 41% Ba), 0.73 from that at 82 cm⁻¹ (51% I and 46% Ba) and 0.65 from that at 82 cm⁻¹ (48% I and 47% Ba). The lowest vibration that adds 0.1 or more is at 37 cm⁻¹ (69% Ba and 22% I), and adds 0.21. The polar vibrations' mean frequency, weighted by what each adds and taken over inverse squares, is 80 cm⁻¹.", "The lowest optical vibration's kinetic energy is 55% Ba and 43% I, and the highest one's 94% H.", "The structure's symmetry forbids piezoelectricity."], "on_the_method": {"known_error": "In our tests against measurements, in r²SCAN, electronic permittivities of main-group and closed-shell compounds were typically 4% too high (65 crystals), and static ones under 20 were 4% off (85, mostly measured at room temperature), but no tested crystal was molecular or hydrogen-bonded."}}, "run_times": {"this_property": ["r²SCAN+rVV10 finite-difference Γ-point phonons with their ground state (16 atoms, 30 k-points): 40 s on 16 vCPUs (AMD EPYC).", "r²SCAN DFPT permittivity and Born charges with their ground state (16 atoms, 30 k-points, further k-points of its own for the field's response): 22 s on 16 vCPUs (AMD EPYC).", "Together these used 17 vCPU-minutes."]}}